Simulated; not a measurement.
{"formula": "Ba6As2PN", "space_group": "P2_1/c", "property": "electric field gradients and quadrupole couplings", "method": {"name": "r²SCAN+rVV10", "program": "dft", "known_error": "In our tests on 74 crystals, 83 quadrupole couplings of various elements lay typically 10% from the measured ones, and within 25% four times in five, though small ones can be far off."}, "notes": ["The gradients are for atoms at rest. Vzz is the tensor's principal value of largest size. A coupling is the size of eQVzz/h, for the isotope's tabulated quadrupole moment Q (Stone, IAEA, INDC(NDS)-0833, 2021). A site's number counts its element's sites in the structure's order."], "caution": "Some of these results are doubtful; see the notes after them.", "structure": {"cell": {"a": 7.675, "b": 8.227, "c": 13.433, "beta": 124.48}, "sites": [["Ba", "4e", 0.1498, 0.0526, 0.2667], ["Ba", "4e", 0.2643, 0.6768, 0.0571], ["Ba", "4e", 0.3901, 0.205, 0.0634], ["As", "4e", 0.2749, 0.0733, 0.75], ["P", "2a", 0, 0, 0], ["N", "2d", 0.5, 0, 0.5]], "relaxed_in": "r²SCAN+rVV10", "starting_structure": "a calculated one from the Alexandria database"}, "values": {"sites": {"Ba1": {"Vzz_1e21_V_per_m2": -18.1, "asymmetry": 0.99, "isotope": "137Ba", "quadrupole_coupling_size_MHz": 103, "highest_NQR_line_MHz": 59.5}, "Ba2": {"Vzz_1e21_V_per_m2": -20.9, "asymmetry": 0.17, "isotope": "137Ba", "quadrupole_coupling_size_MHz": 119, "highest_NQR_line_MHz": 60.0}, "Ba3": {"Vzz_1e21_V_per_m2": -19.0, "asymmetry": 0.1, "isotope": "137Ba", "quadrupole_coupling_size_MHz": 108, "highest_NQR_line_MHz": 54.3}, "As": {"Vzz_1e21_V_per_m2": -3.59, "asymmetry": 0.26, "Vzz_axis": "at 13° to its shortest bond (to Ba)", "isotope": "75As", "quadrupole_coupling_size_MHz": 27.0, "highest_NQR_line_MHz": 13.7}, "P": {"Vzz_1e21_V_per_m2": 1.92, "asymmetry": 0.31}, "N": {"Vzz_1e21_V_per_m2": 1.03, "asymmetry": 0.33, "isotope": "14N", "quadrupole_coupling_size_MHz": 0.509, "highest_NQR_line_MHz": 0.424}}}, "ground_state": {"method": "r²SCAN+rVV10", "program": "dft", "energy_above_hull_meV_per_atom": 54, "magnetic_order": "none"}, "notes_on_the_results": {"notes": ["By Löwdin's projections, As's p orbital along the axis of Vzz holds 1.34 electrons, and the two across it 1.33 each on average. These counts move charge from anions to cations, so they compare only between sites with like neighbours, and to about 0.03 electron. In our tests an imbalance of under 0.2 electron followed the gradient poorly.", "Where the asymmetry is near 1, Vzz's sign and axis say little.", "The remaining notes are on the crystal's structure and ground state.", "At its size, the gap in r²SCAN+rVV10 is typically 20 to 40% too narrow, by our tests, and can be under half the real one."]}, "run_times": {"this_property": ["r²SCAN+rVV10 single point with electric field gradients (20 atoms, 60 k-points): 20 s on 16 vCPUs (AMD EPYC).", "r²SCAN+rVV10 single point (20 atoms, 60 k-points): 26 s on 16 vCPUs (AMD EPYC).", "Together these used 12 vCPU-minutes."]}}